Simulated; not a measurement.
{"series": "Al(CH3CH(CH2)CH3)(dmap)* → Al(dmap)* + CH3CH(CH2)CH3* (CH3CH(CH2)CH3 is isobutyl, C4H9) (dmap is 1-dimethylamino-2-propoxide, C5H12NO), on the clean faces of conductors", "what_changes": "the face", "about": "These values are gathered from the members' own records, and the series may have further members that aren't given here. A pair of members is compared in the methods that have both. The methods disagree on it if two put it in opposite orders, each by more than any stated margin, and it's otherwise too close to tell if one is within that margin. Signs are counted likewise. A percentage is null where the mean size is within the margin. Agreement between methods doesn't show that they're right.", "quantities": [{"quantity": "the reaction's energy, in eV", "methods_and_checks": ["Plane-wave PAW DFT. rev-vdW-DF2 made the structures and vibrations, from starts that learned potentials proposed, and r²SCAN+rVV10, optB88-vdW and RPBE are single points on those structures. optB88-vdW is close kin to rev-vdW-DF2, so their agreement shows little, and RPBE has no dispersion, so it binds large fragments too weakly. A star marks what is adsorbed. Each fragment is alone in its cell on a clean face, where a film that grows is crowded and rough. Energies are electronic, with no zero-point energy unless they say so. Against 9 binding energies of H, O and small molecules on Ru, Rh and Ir, derived from measurements, the mean absolute error was 0.33 eV (29% of the mean size) in rev-vdW-DF2, 0.49 (43%) in r²SCAN+rVV10, 0.33 (29%) in optB88-vdW and 0.29 (25%) in RPBE. In rev-vdW-DF2, all of them were too strong. RPBE's error is mostly that of NH₃ and two alkanes, which it binds too weakly or not at all. In rev-vdW-DF2, 7 differences between them of over 0.2 eV (0.61 on average) were 25% off, and 100% had the right sign. So rev-vdW-DF2 missed our pass mark (0.2 eV and 25%, with differences under 50% off and 85% right in sign). Trends between faces are barely tested. No measured case had a halogen, a precursor or a large ligand, or was on Mo or a compound. In all 26 whole reactions that were checked against tabulated enthalpies (of metal halides, carbonyls and RuO₄), all four methods put the way from the gaseous precursor to the film too far uphill, by a mean 1.6 to 1.9 eV a molecule (47% to 57% of the mean size). Their spread doesn't show this error, and how it's shared among the steps is unknown."], "members": [{"member": "NiAl(100)", "rev-vdW-DF2": -0.26, "r²SCAN+rVV10": -0.29, "optB88-vdW": -0.21, "RPBE": -0.39}, {"member": "NiAl(110)", "rev-vdW-DF2": 0.88, "r²SCAN+rVV10": 0.81, "optB88-vdW": 1.0, "RPBE": 0.59}, {"member": "Ni₂Al₃(10-11)", "rev-vdW-DF2": -0.03, "r²SCAN+rVV10": -0.01, "optB88-vdW": 0.02, "RPBE": -0.13}, {"member": "η₂-CuAl(001)", "rev-vdW-DF2": -0.09, "r²SCAN+rVV10": -0.09, "optB88-vdW": -0.03, "RPBE": -0.21}, {"member": "θ-CuAl₂(001)", "rev-vdW-DF2": 0.32, "r²SCAN+rVV10": 0.33, "optB88-vdW": 0.39, "RPBE": 0.1}, {"member": "θ-CuAl₂(101)", "rev-vdW-DF2": 0.13, "r²SCAN+rVV10": 0.08, "optB88-vdW": 0.24, "RPBE": -0.01}], "agreement": {"margin": 0.05, "all methods but RPBE": {"on_each_member's_sign": {"agree": 4, "disagree": 0, "too_close_to_tell": 2}, "on_each_pair's_order": {"agree": 14, "disagree": 0, "too_close_to_tell": 1}}, "all methods": {"on_each_member's_sign": {"agree": 3, "disagree": 0, "too_close_to_tell": 3}, "on_each_pair's_order": {"agree": 14, "disagree": 0, "too_close_to_tell": 1}}, "r²SCAN+rVV10 against rev-vdW-DF2": {"on_each_member's_sign": {"agree": 5, "disagree": 0, "too_close_to_tell": 1}, "on_each_pair's_order": {"agree": 15, "disagree": 0}, "mean_difference": -0.02, "mean_absolute_difference_as_percent_of_the_mean_size": 10.5, "mean_absolute_difference_in_changes_between_members_as_percent_of_their_mean_size": 9.3}, "optB88-vdW against rev-vdW-DF2": {"on_each_member's_sign": {"agree": 4, "disagree": 0, "too_close_to_tell": 2}, "on_each_pair's_order": {"agree": 14, "disagree": 0, "too_close_to_tell": 1}, "mean_difference": 0.0767, "mean_absolute_difference_as_percent_of_the_mean_size": 26.9, "mean_absolute_difference_in_changes_between_members_as_percent_of_their_mean_size": 7.6}, "RPBE against rev-vdW-DF2": {"on_each_member's_sign": {"agree": 4, "disagree": 0, "too_close_to_tell": 2}, "on_each_pair's_order": {"agree": 15, "disagree": 0}, "mean_difference": -0.167, "mean_absolute_difference_as_percent_of_the_mean_size": 58.5, "mean_absolute_difference_in_changes_between_members_as_percent_of_their_mean_size": 17.8}}}, {"quantity": "the barrier, as the rise from the reactants to the highest of them, the top and the products, in eV", "methods_and_checks": ["Plane-wave PAW DFT. rev-vdW-DF2 made the structures and vibrations, from starts that learned potentials proposed, and r²SCAN+rVV10, optB88-vdW and RPBE are single points on those structures. optB88-vdW is close kin to rev-vdW-DF2, so their agreement shows little, and RPBE has no dispersion, so it binds large fragments too weakly. A star marks what is adsorbed. Each fragment is alone in its cell on a clean face, where a film that grows is crowded and rough. Energies are electronic, with no zero-point energy unless they say so. Against 15 barriers of small molecules on Ru, Rh, Ir and NiAl, derived from measurements (three are those of functionals that match molecular beams, one of them RPBE), the mean absolute error was 0.41 eV (46% of the mean size) in rev-vdW-DF2, 0.50 (55%) in r²SCAN+rVV10, 0.35 (39%) in optB88-vdW and 0.16 (18%) in RPBE. On average rev-vdW-DF2 put the 7 from the gas 0.56 eV (77%) too low, the 5 splittings on the surface 0.29 eV (31%) too low and the 3 recombinations 0.28 eV (22%) too high. In rev-vdW-DF2, 29 differences between them of over 0.2 eV (0.87 on average) were 58% off, and 86% had the right sign. So rev-vdW-DF2 missed our pass mark (0.2 eV and 25%, with differences under 50% off and 85% right in sign). RPBE met it. Trends between faces are barely tested. No measured case had a halogen, a precursor or a large ligand, or was on Mo or a silicide. In all 26 whole reactions that were checked against tabulated enthalpies (of metal halides, carbonyls and RuO₄), all four methods put the way from the gaseous precursor to the film too far uphill, by a mean 1.6 to 1.9 eV a molecule (47% to 57% of the mean size). Their spread doesn't show this error, and how it's shared among the steps is unknown."], "members": [{"member": "NiAl(100)", "note": "On a rigid slab the saddle has no imaginary mode, so its lowest one is left out of the rates.", "rev-vdW-DF2": 0.56, "r²SCAN+rVV10": 0.55, "optB88-vdW": 0.6, "RPBE": 0.7}, {"member": "NiAl(110)", "rev-vdW-DF2": 1.08, "r²SCAN+rVV10": 1.08, "optB88-vdW": 1.11, "RPBE": 1.21}, {"member": "Ni₂Al₃(10-11)", "r²SCAN+rVV10": 1.01, "optB88-vdW": 1.11, "RPBE": 1.23}, {"member": "η₂-CuAl(001)", "rev-vdW-DF2": 0.88, "r²SCAN+rVV10": 0.87, "optB88-vdW": 0.96, "RPBE": 0.79}, {"member": "θ-CuAl₂(001)", "rev-vdW-DF2": 0.63, "r²SCAN+rVV10": 0.6, "optB88-vdW": 0.71, "RPBE": 0.78}, {"member": "θ-CuAl₂(101)", "rev-vdW-DF2": 0.91, "optB88-vdW": 0.97, "RPBE": 0.97}]}]}